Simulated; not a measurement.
{"step": "Mo(OH)* + H* → Mo* + H2O*", "face": "hexagonal MoSi₂(10-11)", "about": "Part of a network of reactions for the thermal atomic layer deposition of MoSi2 on itself. The slab was cut from the crystal at rev-vdW-DF2's lattice (a = 4.612, c = 6.600 Å), and is 6.8 Å thick, with its lowest 45% of atoms held and Si outermost. In rev-vdW-DF2 it had the lowest surface energy, by only 0.7%, of 24 endings of 6 low-index faces that aren't polar, each in its smallest cell, at chemical potentials midway between those of the film's equilibria with its two neighbouring solids. In rev-vdW-DF2's tests of this slab with Cl, CO and an adatom, a finer k-mesh than the energies' moved an energy of adsorption by up to 0.02 eV (1.5%), a wider cell (where the site was the same) by 0.02 eV (1.3%), and more held layers by 0.03 eV (2.0%), where the percentages are of those energies' mean size. The solid MoSi2 of a cycle's reactions is the usual form, against which this one's static energy is +0.028 eV an atom in rev-vdW-DF2. The film is taken to be this form of the crystal, though it may grow in another, or be amorphous.", "method": "Plane-wave PAW DFT in our DFT code. rev-vdW-DF2 made the structures and vibrations, from starts that learned potentials proposed, and r²SCAN+rVV10, optB88-vdW and RPBE are single points on those structures. optB88-vdW is close kin to rev-vdW-DF2, so their agreement shows little, and RPBE has no dispersion, so it binds large fragments too weakly. A star marks what is adsorbed. Each fragment is alone in its cell on a clean face, where a film that grows is crowded and rough. Energies are electronic, with no zero-point energy unless they say so. The slab is Mo18Si42, with its lowest 27 atoms held, in a cell of 1.07 nm² by 22.5 Å, with a dipole correction. Its k-mesh is 2×2 shifted for structures and 3×3 for energies, which are extrapolated from a Gaussian smearing of 0.2 eV. Each energy had a search for lower electronic states. rev-vdW-DF2's also tested for a magnet, and the other methods have spin only where it found one. Wavenumbers are with the slab held still, so by the reduced mass the stretch of a bond to one of its atoms is too low, by up to about half where that atom is much the lighter. Reactants and products are each at their lowest found, and apart, from runs that aren't among those timed here. Atoms count as bonded within 1.22 times the sum of their covalent radii plus 0.1 Å, and hollows of different stacking aren't told apart.", "search": "The learned potential PET-MAD began 18 scans and 40 guesses with the bonds half made, and refined the lowest. Another learned potential climbed from 32 copies of the lowest tops. DFT tried 2 of the lowest paths, and a lower one may exist. Moves between sites and conformers are taken to be faster than the step. One calculator jumped between all these structures, which is the likely cause of any warning on its trajectory's energy.", "known_errors": ["Against 15 barriers of small molecules on Ru, Rh, Ir and NiAl, derived from measurements (three are those of functionals that match molecular beams, one of them RPBE), the mean absolute error was 0.41 eV (46% of the mean size) in rev-vdW-DF2, 0.50 (55%) in r²SCAN+rVV10, 0.35 (39%) in optB88-vdW and 0.16 (18%) in RPBE. On average rev-vdW-DF2 put the 7 from the gas 0.56 eV (77%) too low, the 5 splittings on the surface 0.29 eV (31%) too low and the 3 recombinations 0.28 eV (22%) too high. In rev-vdW-DF2, 29 differences between them of over 0.2 eV (0.87 on average) were 58% off, and 86% had the right sign. So rev-vdW-DF2 missed our pass mark (0.2 eV and 25%, with differences under 50% off and 85% right in sign). RPBE met it. Trends between faces are barely tested. No measured case had a halogen, a precursor or a large ligand, or was on Mo or a silicide.", "In all 26 whole reactions that were checked against tabulated enthalpies (of metal halides, carbonyls and RuO₄), all four methods put the way from the gaseous precursor to the film too far uphill, by a mean 1.6 to 1.9 eV a molecule (47% to 57% of the mean size). Their spread doesn't show this error, and how it's shared among the steps is unknown.", "A random 162 steps were searched again on PET-MAD alone, about three times as hard and from another seed. In rev-vdW-DF2 its top was over 0.1 eV lower (about 14% of a typical barrier) in 24, and that much higher in 11. Only 10 of the lower ones were converged saddles that lead to the products, and those were at most 0.5 eV lower.", "As a test of the program alone, VASP made r²SCAN+rVV10 single points on the same structures for 1099 steps of smaller fragments without spin. Its barriers differed from our DFT code's by a mean 0.004 eV (0.6% of their mean size), and by at most 0.03."], "outcome": "The top is a saddle that was converged on DFT's forces, with a negative curvature along its mode. DFT relaxations from its two sides gave the structures before and after it. Those could stop at 0.05 eV/Å, so either may be a shelf and no true minimum. It's the highest point of a path of several stages, not all of which DFT followed.", "top_above_the_reactants_eV": {"rev-vdW-DF2": 1.86, "r²SCAN+rVV10": 1.99, "optB88-vdW": 1.9, "RPBE": 1.94, "range": "0.13 eV, 7% of their mean size (0.13 eV without RPBE)"}, "reaction_energy_eV": {"rev-vdW-DF2": 1.53, "r²SCAN+rVV10": 1.85, "optB88-vdW": 1.55, "RPBE": 1.58, "range": "0.32 eV, 20% of their mean size (0.32 eV without RPBE)", "signs": "agree"}, "rates": {"about": "By transition-state theory, at kT/h over the highest in free energy of the top and the two sides, with no tunnelling, diffusion or count of equivalent paths. Where two fragments meet, a constant is per site, and is to be multiplied by both coverages. The adsorbate's atoms vibrate harmonically on a rigid slab, with imaginary modes and those under 50 cm⁻¹ raised to that, which understates the entropy of what is loosely bound.", "°C": [200, 300, 400], "forward": {"rev-vdW-DF2_zero_point_change_to_the_top_eV": -0.03, "rev-vdW-DF2_prefactor_over_the_top_at_300_°C_per_s": "1.9e+12", "log10_rate_constant_per_s": {"rev-vdW-DF2": [-7.2, -3.8, -1.4], "r²SCAN+rVV10": [-8.6, -5.0, -2.4], "optB88-vdW": [-7.6, -4.1, -1.7], "RPBE": [-8.1, -4.5, -2.0], "range": [1.4, 1.2, 1.0], "range_without_RPBE": [1.4, 1.2, 1.0]}}, "backward": {"rev-vdW-DF2_zero_point_change_to_the_top_eV": -0.16, "rev-vdW-DF2_prefactor_over_the_top_at_300_°C_per_s": "9.6e+11", "log10_rate_constant_per_s": {"rev-vdW-DF2": [10.2, 10.5, 10.7], "r²SCAN+rVV10": [12.1, 12.1, 12.1], "optB88-vdW": [9.9, 10.3, 10.6], "RPBE": [9.8, 10.2, 10.5], "range": [2.3, 1.9, 1.6], "range_without_RPBE": [2.2, 1.8, 1.5]}}}, "in_rev-vdW-DF2": {"apart": {"Mo(OH)*": "Mo to 1 Mo and 3 Si", "H*": "H to 1 Mo and 1 Si", "Mo*": "Mo to 2 Mo and 4 Si", "H2O*": "O to 1 Si"}, "along_the_path": {"before": {"eV_against_the_top_on_the_structures_mesh": -1.6, "parting_Mo1–O2_Å": 1.9, "forming_O2–H4_Å": 4.29, "bonded": "Mo to 2 Mo and 3 Si; H to 1 Si"}, "top": {"eV_against_the_top_on_the_structures_mesh": 0.0, "parting_Mo1–O2_Å": 2.13, "forming_O2–H4_Å": 1.36, "bonded": "Mo to 2 Mo and 3 Si; H to 1 Si"}, "after": {"eV_against_the_top_on_the_structures_mesh": -0.92, "parting_Mo1–O2_Å": 2.22, "forming_O2–H4_Å": 0.99, "bonded": "Mo to 2 Mo and 3 Si"}}, "at_the_top": {"bonds_to_the_slab_Å": {"Mo1–Si(s)": [2.35, 2.36, 2.37], "Mo1–Mo(s)": [2.81, 3.39], "H4–Si(s)": [1.83]}, "own_bonds_Å": {"Mo1–O2": 2.13, "O2–H3": 0.98}, "bader_charge_e": -0.1, "bader_charges_e": {"Mo1": 0.31, "O2": -1.09, "H3": 0.54, "H4": 0.13}, "work_function_eV": {"clean": 5.07, "with_it": 4.4}, "d_band_centre_of_the_bonded_atoms_when_clean_eV": -0.2, "largest_move_of_a_slab_atom_Å": 0.35, "wavenumbers_cm-1": "1296i 135 161 209 225 287 434 451 674 910 1133 3608", "structure_Å": "Mo1 0.00 0.00 0.78; O2 -0.84 1.67 1.80; H3 -1.39 1.43 2.57; H4 -1.81 2.11 0.95; Mo(s) -0.97 -1.10 -2.28; Mo(s) 1.91 -0.63 -1.18; Si(s) 0.02 1.16 -1.28; Si(s) -2.20 -0.31 0.03; Si(s) -0.14 -2.25 0.05; Si(s) -3.03 2.17 -0.41"}}, "run_times": ["a search for a fragment's poses with the learned potential PET-MAD (63 atoms): 139 s on 16 vCPUs (AMD EPYC).", "a search for a step's saddles with the learned potential PET-MAD (64 atoms): 1,523 s on 16 vCPUs (Intel Xeon).", "rev-vdW-DF2 search for a saddle and its ends in our DFT code, with the learned potential PET-MAD choosing the steps (64 atoms): 1,804 s on 16 vCPUs (AMD EPYC).", "rev-vdW-DF2 relaxation of a slab in our DFT code (60 atoms): 35 s on 16 vCPUs (Intel Xeon).", "rev-vdW-DF2 single point on a slab in our DFT code, with a search for lower electronic states, 3 runs (60 to 64 atoms): 17 to 488 s each on 16 vCPUs (AMD EPYC, Intel Xeon).", "r²SCAN+rVV10 single point on a slab in our DFT code, with a search for lower electronic states, 2 runs (60 to 64 atoms): 61 to 177 s each on 16 vCPUs (AMD EPYC, Intel Xeon).", "optB88-vdW single point on a slab in our DFT code, with a search for lower electronic states, 2 runs (60 to 64 atoms): 26 to 101 s each on 16 vCPUs (AMD EPYC, Intel Xeon).", "RPBE single point on a slab in our DFT code, with a search for lower electronic states, 2 runs (60 to 64 atoms): 32 to 34 s each on 16 vCPUs (AMD EPYC, Intel Xeon).", "searches for saddles and their ends with a learned potential, and not DFT (64 atoms): 68 s on one shared H100.", "rev-vdW-DF2 force constants of an adsorbate by finite differences in our DFT code (64 atoms): 191 s on 16 vCPUs (AMD EPYC)."]}